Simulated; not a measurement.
{"formula": "ZrTiO4", "space_group": "P2/c", "property": "point defect", "of": {"defect": "Cl on O's site", "site": ["O", "4g", 0.239, 0.0776, 0.5915]}, "method": {"name": "HSE06 supercell at one k-point, with the atoms held where r²SCAN left them after a search in PBEsol, and corrected for its size", "program": "VASP 6.6.1, with our DFT code for the band gap and the permittivities, and pydefect 0.10.1 for the correction"}, "notes": ["Charges from +1 to −1 were calculated, in a supercell of 96 atoms whose images lie 10.4 Å apart. There, at one mean-value k-point, away from Γ, VASP relaxed eleven defect structures with PBEsol, and then, with r²SCAN, the best at each charge that the defect held. A relaxation stops, often at its first step in the second functional, once it is predicted to gain under 4 meV more in the first or 8 meV in the second, and that gain is counted. One that runs out of steps may have up to 50 meV left. The size correction (after Kumagai and Oba) uses a static permittivity of 20 to 43 by axis. Of two sites it is on the one that is lowest at a charge of +1, by 0.29 eV in PBEsol. Its other charges were started only there, and on another site its levels may differ.", "Only the nearest neighbours are listed, so longer bonds may be left out.", "In such a compound of Ti, HSE06's gap may be too wide as well as too narrow, and the levels' depths err with it.", "The remaining notes are on the crystal's structure and ground state.", "In a wide-gap oxide of Ti, V, Nb, Ta, Mo or W, the gap in r²SCAN is typically 0 to 15% below the measured edge of absorption, by our tests."], "caution": "Some of these results are doubtful; see the notes after them.", "values": {"host_band_gap_eV": 4.74, "stable_charges": [1, 0], "further_charges_may_be_stable": true, "transition_levels": [{"charges": "+1/0", "above_valence_band_eV": 3.98, "below_conduction_band_eV": 0.76}]}, "structure": {"cell": {"a": 4.901, "b": 5.186, "c": 5.047, "beta": 97.34}, "sites": [["Zr", "2e", 0, 0.237, 0.25], ["Ti", "2f", 0.5, 0.6948, 0.25], ["O", "4g", 0.239, 0.0776, 0.5915], ["O", "4g", 0.2558, 0.4355, 0.9941]], "relaxed_in": "r²SCAN", "starting_structure": "a calculated one from the Alexandria database"}, "ground_state": {"method": "r²SCAN", "program": "our DFT code", "energy_above_hull_meV_per_atom": 5, "magnetic_order": "none"}, "notes_on_the_results": {"notes": ["VASP then ran HSE06 on two of the defect's structures and on the perfect cell, with the atoms held. Those are the states that were stable in r²SCAN or might become so, and the hybrid hasn't tested any other charge. The valence-band top is the perfect cell's highest level, moved by r²SCAN's step from its k-point to the true top, and the gap of 4.7 eV is HSE06's by our DFT code.", "As the Fermi level rises through the gap, the defect's charge goes from +1 to 0. (+1/0) lies 3.98 eV above the valence-band top and 0.76 eV below the conduction-band bottom. No negative state was found to be stable in the gap (but no starting structure put a second electron into the first one's distortion).", "Counting from the valence-band top, the study from r²SCAN's energies, in the same gap, has (+1/0) at 4.08 eV. That study's energy at a charge of 0 isn't plain r²SCAN's, whose self-interaction tends to spread a carrier. The trapped electron's energy is taken from its orbital, as calculated in the same structure without that carrier.", "At a charge of +1, it has 1 Ti at 2.27 Å, 2 Zr at 2.51 Å and 7 O at 2.64 to 2.75 Å, where O had 1 Ti at 1.85 Å, 2 Zr at 2.12 to 2.22 Å and 6 O at 2.54 to 2.84 Å, and lies 0.3 Å off the site. At a charge of 0, with one unpaired electron and 89% of the atoms' spin on one Ti, it has 1 Ti at 2.27 Å, 2 Zr at 2.51 Å and 7 O at 2.65 to 2.77 Å, where O had 1 Ti at 1.85 Å, 2 Zr at 2.12 to 2.22 Å and 7 O at 2.54 to 2.94 Å, and lies 0.3 Å off the site.", "With self-interaction taken out, the study in r²SCAN traps an electron 0.67 eV from the conduction-band bottom, at a charge of 0. Methods can differ by half an eV or more on such a carrier, even on one structure.", "At a charge of −1 the extra electrons spread widely from each of the search's usual starting structures that settled in PBEsol, whose conduction band lies too low. So four distorted starting structures were relaxed again at a k-point where that band lies 0.11 eV higher. None gave a settled structure with those electrons localised in the gap. A DX centre isn't ruled out."], "on_the_method": {"known_error": "Twenty donors' levels were 0.13 eV from measured ones on average, but the eight deeper than 0.1 eV were 0.3 off and the worst 1.2."}}, "run_times": {"this_property": ["Our DFT code, r²SCAN single point (12 atoms, 90 k-points): 8 s on 4 vCPUs (AMD EPYC).", "Our DFT code, HSE06 single point with band energies (12 atoms, 40 k-points, bands at 6 k-points): 50 s on 16 vCPUs (AMD EPYC).", "Our DFT code, r²SCAN single point with band energies (12 atoms, 160 k-points, bands at 4 k-points): 12 s on 4 vCPUs (AMD EPYC).", "Our DFT code, r²SCAN DFPT Γ-point phonons, permittivity and Born charges with their ground state (12 atoms, 90 k-points, further k-points of its own for the field's response): 20 s on 16 vCPUs (AMD EPYC).", "pydefect, finite-size charge corrections, 18 runs: 2 to 5 s each on 4 vCPUs, summing to 55 s.", "Its runs, timed or not, include those on the perfect crystal, and the semilocal search for the defect's structures."]}}